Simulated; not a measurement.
{"step": "SiF3N(CH3)2* → SiF2N(CH3)2* + F*", "face": "Mo₃Si(110)", "about": "Part of a network of reactions for the thermal atomic layer deposition of Mo3Si on itself. The slab was cut from the crystal at rev-vdW-DF2's lattice (a = 4.891 Å), and is 6.7 Å thick, with its lowest 44% of atoms held and Si outermost. In rev-vdW-DF2 it had the lowest surface energy of 15 endings of 5 low-index faces that aren't polar, each in its smallest cell, at chemical potentials midway between those of the film's equilibria with its two neighbouring solids. In rev-vdW-DF2's tests of this slab with Cl, CO and an adatom, a finer k-mesh than the energies' moved an energy of adsorption by up to 0.008 eV (0.5%), a wider cell (where the site was the same) by 0.005 eV (0.3%), and more held layers by 0.05 eV (3.1%), where the percentages are of those energies' mean size.", "method": "Plane-wave PAW DFT in our DFT code. rev-vdW-DF2 made the structures and vibrations, from starts that learned potentials proposed, and r²SCAN+rVV10, optB88-vdW and RPBE are single points on those structures. optB88-vdW is close kin to rev-vdW-DF2, so their agreement shows little, and RPBE has no dispersion, so it binds large fragments too weakly. A star marks what is adsorbed. Each fragment is alone in its cell on a clean face, where a film that grows is crowded and rough. Energies are electronic, with no zero-point energy unless they say so. The slab is Mo48Si24, with its lowest 32 atoms held, in a cell of 1.35 nm² by 25 Å, with a dipole correction. Its k-mesh is 2×2 shifted for structures and 3×3 shifted for energies, which are extrapolated from a Gaussian smearing of 0.2 eV. Each energy had a search for lower electronic states. rev-vdW-DF2's also tested for a magnet, and the other methods have spin only where it found one. Wavenumbers are with the slab held still, so by the reduced mass the stretch of a bond to one of its atoms is too low, by up to about half where that atom is much the lighter. Reactants and products are each at their lowest found, and apart, from runs that aren't among those timed here. For a metal complex that any cycle doses, a whole silane, H2, O2, O3 and N2O, that is only among the forms in which it lands from the gas. Free molecules and solids were relaxed in rev-vdW-DF2 too, in cells and meshes of their own, and each method has one cutoff for them and the slab. Atoms count as bonded within 1.22 times the sum of their covalent radii plus 0.1 Å, and hollows of different stacking aren't told apart.", "search": "The learned potential PET-MAD began 18 scans and 40 guesses with the bonds half made, and refined the lowest, which it also tried at 24 other places. Another learned potential climbed from 32 copies of the lowest tops. DFT tried 3 of the lowest paths, and a lower one may exist. Moves between sites and conformers are taken to be faster than the step. One calculator jumped between all these structures, which is the likely cause of any warning on its trajectory's energy.", "known_errors": ["Against 15 barriers of small molecules on Ru, Rh, Ir and NiAl, derived from measurements (three are those of functionals that match molecular beams, one of them RPBE), the mean absolute error was 0.41 eV (46% of the mean size) in rev-vdW-DF2, 0.50 (55%) in r²SCAN+rVV10, 0.35 (39%) in optB88-vdW and 0.16 (18%) in RPBE. On average rev-vdW-DF2 put the 7 from the gas 0.56 eV (77%) too low, the 5 splittings on the surface 0.29 eV (31%) too low and the 3 recombinations 0.28 eV (22%) too high. In rev-vdW-DF2, 29 differences between them of over 0.2 eV (0.87 on average) were 58% off, and 86% had the right sign. So rev-vdW-DF2 missed our pass mark (0.2 eV and 25%, with differences under 50% off and 85% right in sign). RPBE met it. Trends between faces are barely tested. No measured case had a halogen, a precursor or a large ligand, or was on Mo or a silicide.", "A random 162 steps were searched again on PET-MAD alone, about three times as hard and from another seed. In rev-vdW-DF2 its top was over 0.1 eV lower (about 14% of a typical barrier) in 24, and that much higher in 11. Only 10 of the lower ones were converged saddles that lead to the products, and those were at most 0.5 eV lower.", "As a test of the program alone, VASP made r²SCAN+rVV10 single points on the same structures for 1099 steps of smaller fragments without spin. Its barriers differed from our DFT code's by a mean 0.004 eV (0.6% of their mean size), and by at most 0.03."], "outcome": "The top is a saddle that was converged on DFT's forces, with a negative curvature along its mode. DFT relaxations from its two sides gave the structures before and after it. Those could stop at 0.05 eV/Å, so either may be a shelf and no true minimum. It's the highest point of a path of several stages, not all of which DFT followed.", "top_above_the_reactants_eV": {"r²SCAN+rVV10": 0.52, "RPBE": 0.76}, "top_above_the_free_molecule_eV": {"r²SCAN+rVV10": -0.17, "optB88-vdW": -0.25, "RPBE": 1.14, "signs": "differ, but only by RPBE's"}, "reaction_energy_eV": {"rev-vdW-DF2": -0.77, "r²SCAN+rVV10": -0.61, "optB88-vdW": -0.72, "RPBE": -0.64, "range": "0.16 eV, 23% of their mean size (0.16 eV without RPBE)", "signs": "agree"}, "rates": {"about": "By transition-state theory, at kT/h over the highest in free energy of the top and the two sides, with no tunnelling, diffusion or count of equivalent paths. Where two fragments meet, a constant is per site, and is to be multiplied by both coverages. The adsorbate's atoms vibrate harmonically on a rigid slab, with imaginary modes and those under 50 cm⁻¹ raised to that, which understates the entropy of what is loosely bound.", "°C": [200, 300, 400], "forward": {"rev-vdW-DF2_zero_point_change_to_the_top_eV": -0.01, "rev-vdW-DF2_prefactor_over_the_top_at_300_°C_per_s": "5.2e+10", "log10_rate_constant_per_s": {"rev-vdW-DF2": [6.2, 7.0, 7.6], "r²SCAN+rVV10": [5.3, 6.2, 6.9], "optB88-vdW": [6.2, 7.0, 7.5], "RPBE": [2.7, 4.1, 5.0], "range": [3.5, 2.9, 2.6], "range_without_RPBE": [0.9, 0.8, 0.7]}}, "backward": {"rev-vdW-DF2_zero_point_change_to_the_top_eV": 0.01, "rev-vdW-DF2_prefactor_over_the_top_at_300_°C_per_s": "7.2e+11", "log10_rate_constant_per_s": {"rev-vdW-DF2": [-1.0, 1.3, 2.8], "r²SCAN+rVV10": [-0.3, 1.8, 3.3], "optB88-vdW": [-0.5, 1.7, 3.2], "RPBE": [-3.2, -0.6, 1.2], "range": [2.9, 2.4, 2.1], "range_without_RPBE": [0.7, 0.5, 0.5]}}, "from_the_gas": {"about": "Of an ideal gas that is trapped at every collision, and then either leaves or takes this step, on 15 sites a nm².", "collisions_per_site_and_s_at_10_Pa": [7100.0, 6500.0, 6000.0], "log10_chance_per_collision": {"rev-vdW-DF2": [-5.1, -5.2, -5.3], "r²SCAN+rVV10": [-5.0, -5.1, -5.2], "optB88-vdW": [-4.2, -4.5, -4.7], "RPBE": [-19.0, -16.7, -15.1], "range": [14.8, 12.2, 10.4], "range_without_RPBE": [0.9, 0.7, 0.6]}}}, "in_rev-vdW-DF2": {"apart": {"SiF3N(CH3)2*": "no bond to the slab", "SiF2N(CH3)2*": "N to 1 Si; Si to 1 Mo and 1 Si", "F*": "F to 1 Si"}, "along_the_path": {"before": {"eV_against_the_top_on_the_structures_mesh": -0.02, "parting_Si10–F11_Å": 1.88, "bonded": "N to 1 Mo; Si to 1 Mo and 1 Si; F to 1 Mo"}, "top": {"eV_against_the_top_on_the_structures_mesh": 0.0, "parting_Si10–F11_Å": 2.19, "bonded": "N to 1 Mo; Si to 1 Mo and 1 Si; F to 1 Mo"}, "after": {"eV_against_the_top_on_the_structures_mesh": -0.05, "parting_Si10–F11_Å": 2.89, "bonded": "N to 1 Mo; Si to 1 Mo and 1 Si; F to 1 Mo"}}, "at_the_top": {"bonds_to_the_slab_Å": {"N5–Mo(s)": [2.45], "Si10–Si(s)": [2.31], "Si10–Mo(s)": [3.18], "F11–Mo(s)": [2.09]}, "own_bonds_Å": {"C1–N5": 1.5, "N5–C6": 1.5, "N5–Si10": 1.81, "Si10–F11": 2.19, "Si10–F12": 1.6, "Si10–F13": 1.66}, "bader_charge_e": -0.8, "bader_charges_e": {"C1": 0.28, "N5": -1.35, "C6": 0.27, "Si10": 2.3, "F11": -0.75, "F12": -0.84, "F13": -0.86}, "work_function_eV": {"clean": 4.7, "with_it": 4.7}, "d_band_centre_of_the_bonded_atoms_when_clean_eV": -0.28, "largest_move_of_a_slab_atom_Å": 0.24, "wavenumbers_cm-1": "80i 65 85 93 135 164 184 211 231 231 253 304 327 351 373 407 453 502 611 706 859 895 980 1079 1088 1136 1203 1382 1410 1423 1438 1446 1459 2919 2923 2984 2989 3042 3058", "structure_Å": "C1 0.00 0.00 2.73; H2 -0.57 0.88 2.41; H3 0.14 0.06 3.82; H4 -0.57 -0.91 2.49; N5 1.33 -0.07 2.04; C6 2.03 -1.21 2.72; H7 1.48 -2.14 2.52; H8 3.06 -1.30 2.38; H9 2.05 -1.03 3.81; Si10 2.25 1.50 2.09; F11 4.05 0.38 1.55; F12 3.01 1.65 3.49; F13 1.00 2.55 2.36; Mo(s) 1.16 -0.17 -0.39; Si(s) 2.78 2.24 -0.03; Mo(s) 4.38 0.16 -0.50"}}, "notes": ["SiF3N(CH3)2* is taken as it lands from the gas, with no full bond from its Si to the slab. A form with one may be much lower, and may be the one in which it lands on another face.", "In RPBE the reactant lies above the free molecule at this structure, so that method's rates here mean little."], "run_times": ["a search for a fragment's poses with the learned potential PET-MAD (85 atoms): 718 s on 16 vCPUs (AMD EPYC).", "a search for a step's saddles with the learned potential PET-MAD (85 atoms): 1,448 s on 16 vCPUs (AMD EPYC).", "rev-vdW-DF2 search for a saddle and its ends in our DFT code, with the learned potential PET-MAD choosing the steps, 2 runs (85 atoms): 167 to 1,163 s each on 16 vCPUs (AMD EPYC, Intel Xeon).", "rev-vdW-DF2 relaxation of a slab in our DFT code (72 atoms): 31 s on 16 vCPUs (AMD EPYC).", "rev-vdW-DF2 single point on a slab in our DFT code, with a search for lower electronic states, 3 runs (72 to 85 atoms): 15 to 403 s each on 16 vCPUs (AMD EPYC).", "r²SCAN+rVV10 single point on a slab in our DFT code, with a search for lower electronic states, 2 runs (72 to 85 atoms): 108 to 259 s each on 16 vCPUs (AMD EPYC).", "optB88-vdW single point on a slab in our DFT code, with a search for lower electronic states, 2 runs (72 to 85 atoms): 43 to 57 s each on 16 vCPUs (AMD EPYC).", "RPBE single point on a slab in our DFT code, with a search for lower electronic states, 2 runs (72 to 85 atoms): 35 to 73 s each on 16 vCPUs (AMD EPYC, Intel Xeon).", "searches for saddles and their ends with a learned potential, and not DFT (85 atoms): 22 s on one shared H100.", "rev-vdW-DF2 force constants of an adsorbate by finite differences in our DFT code, 3 runs (85 atoms): 326 to 799 s each on 16 vCPUs (AMD EPYC, Intel Xeon)."]}